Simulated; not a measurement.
{"formula": "Hf2NiRuSb2", "space_group": "I-42d", "property": "lattice thermal conductivity", "of": {"temperature_K": 300}, "method": {"name": "the phonons' Boltzmann equation with three-phonon, four-phonon and isotope scattering, and wave-like tunnelling between branches, on forces from r²SCAN", "program": "The DFT code, phono3py 4.13 and FourPhonon 1.3, with our own scripts for the force constants", "known_error": "In our test of r²SCAN near 300 K on 44 crystals that are bonded in three dimensions, it lay typically 13% above single crystals' measured values and 50% above polycrystals', and one in ten was off by a factor of 2."}, "notes": ["The conductivity is a mean over directions, for the perfect lattice as it is at 0 K, whether or not that survives to this temperature.", "The force constants were fitted to the forces in 118 randomly displaced supercells, with Born charges found by perturbation theory with r²SCAN.", "The strongest bonds set the cubic forces' share, which says little of a loosely held atom.", "The carriers' medians are weighted by the heat that each mode carries, and that of the free path needn't be the product of the other two. These medians follow whichever modes still carry the heat, so more scattering can raise them.", "Branches are counted from the lowest at each wavevector.", "The phonons' mesh has 810 wavevectors, and a listed mode's share of the heat is that of all its equivalent wavevectors together. The modes nearest Γ also stand for the longer waves that the mesh misses, so their shares, and those of the lowest frequencies, depend on the mesh.", "Tunnelling between branches is in the conductivity, and is left out of the shares of the heat and of the medians.", "The crystal is taken as perfectly ordered, and any mixing of its elements on one kind of site, as in a solid solution, would usually lower the conductivity, and greatly if their masses differ widely.", "Wavevectors q are in the reciprocal axes of the conventional cell.", "The values leave out spin–orbit coupling."], "caution": "The crystal's structure or ground state is in some doubt; see the notes after the results.", "values": {"conductivity_W_per_m_K": 12, "conductivity_by_axis_W_per_m_K": {"a": 12, "b": 12, "c": 11}, "isotopically_pure_conductivity_W_per_m_K": 12, "conductivity_in_100_nm_grains_W_per_m_K": 6.4, "conductivity_by_axis_within_one_100_nm_grain_W_per_m_K": {"a": 6.7, "b": 6.7, "c": 5.9}, "frequency_below_which_heat_is_carried_in_100_nm_grains_cm-1": {"50%": 78, "90%": 155}, "percent_of_heat_by_the_lowest_three_branches_in_100_nm_grains": 59, "lattice_thermal_diffusivity_mm2_per_s": 5.8, "isochoric_heat_capacity_MJ_per_m3_K": 2.0, "heat_carriers": {"median_free_path_nm": 71, "median_speed_km_per_s": 2.5, "median_lifetime_ps": 23, "percent_of_heat_capacity_that_carries_half_the_heat": 1.3}, "frequency_below_which_heat_is_carried_cm-1": {"50%": 61, "90%": 143}, "percent_of_heat_by_frequency_cm-1": {"0 to 20": 7, "20 to 40": 25, "40 to 60": 18, "60 to 80": 20, "80 to 100": 12, "100 to 120": 5, "120 to 140": 3, "140 to 160": 6, "over 160": 5}, "percent_of_heat_by_branch": {"1": 23, "2": 24, "3": 27, "4": 5, "5": 2, "6": 1, "7 to 36": 18}, "modes_that_carry_the_most_heat": [{"branch": 3, "at": "q = (1/9, 0, 0)", "equivalent_wavevectors": 4, "frequency_cm-1": 29, "speed_km_per_s": 4.8, "lifetime_ps": 130, "percent_of_heat": 4.6}, {"branch": 3, "at": "q = (1/9, 0, 1/5)", "equivalent_wavevectors": 8, "frequency_cm-1": 39, "speed_km_per_s": 4.7, "lifetime_ps": 68, "percent_of_heat": 3.6}, {"branch": 3, "at": "q = (1/9, 1/9, 1/5)", "equivalent_wavevectors": 8, "frequency_cm-1": 48, "speed_km_per_s": 4.6, "lifetime_ps": 51, "percent_of_heat": 2.3}, {"branch": 1, "at": "q = (1/9, 0, 0)", "equivalent_wavevectors": 4, "frequency_cm-1": 15, "speed_km_per_s": 2.6, "lifetime_ps": 210, "percent_of_heat": 2.1}, {"branch": 3, "at": "q = (0, 0, 1/5)", "equivalent_wavevectors": 2, "frequency_cm-1": 26, "speed_km_per_s": 4.8, "lifetime_ps": 140, "percent_of_heat": 2.0}, {"branch": 2, "at": "q = (1/9, 0, 0)", "equivalent_wavevectors": 4, "frequency_cm-1": 16, "speed_km_per_s": 2.6, "lifetime_ps": 200, "percent_of_heat": 2.0}, {"branch": 3, "at": "q = (2/9, 1/9, 1/5)", "equivalent_wavevectors": 16, "frequency_cm-1": 68, "speed_km_per_s": 4.3, "lifetime_ps": 27, "percent_of_heat": 1.9}, {"branch": 3, "at": "q = (1/9, 1/9, 0)", "equivalent_wavevectors": 4, "frequency_cm-1": 41, "speed_km_per_s": 4.7, "lifetime_ps": 62, "percent_of_heat": 1.7}], "heat_capacity_weighted_anharmonic_linewidth_percent_of_frequency": 0.55, "cubic_forces_at_classical_thermal_displacements_percent_of_harmonic": 12, "four_phonon_percent_of_heat_carrying_phonons_scattering": 3, "tunnelling_percent_of_conductivity": 2}, "structure": {"cell": {"a": 6.184, "c": 12.343}, "sites": [["Hf", "8d", 0.2479, 0.25, 0.125], ["Ni", "4a", 0, 0, 0], ["Ru", "4b", 0, 0, 0.5], ["Sb", "8d", 0.7551, 0.25, 0.125]], "relaxed_in": "r²SCAN", "starting_structure": "a calculated one from the Open Quantum Materials Database"}, "ground_state": {"method": "r²SCAN", "program": "dft", "energy_above_hull_meV_per_atom": 0, "magnetic_order": "none"}, "notes_on_the_results": {"notes": ["The conductivity would be 3% higher without four-phonon scattering, and unchanged in the relaxation-time approximation.", "Our own correction for the longest sound waves, which phono3py's mesh samples poorly, gives 11% of the conductivity.", "The grains' walls are taken to scatter every phonon. The conductivity in grains includes 0.24 W/(m K) of tunnelling, which was calculated again with the walls' scattering added to the modes' widths. The values by axis within one grain include tunnelling.", "By the fitted force constants, the lowest optical mode at Γ is 82 cm⁻¹, with 63% of its kinetic energy on Hf and 37% on Sb; and the lowest mode of the waves that double the cell, at the zone-boundary point q = (0, 0, 1), is 65 cm⁻¹, moving the atoms mostly perpendicular to c, with 51% of its kinetic energy on Hf, 32% on Sb and 12% on Ru. A mode can be low because its atoms are heavy, so these shares needn't show which atom is held most loosely.", "A separate calculation of its harmonic spectrum, by frozen waves, found no imaginary mode at its own wavevectors.", "The remaining notes are on the crystal's structure and ground state.", "Without spin–orbit coupling, a narrow gap in r²SCAN of a compound of Sb, Te, Hg or Tl can be too wide as well as too narrow."]}, "run_times": {"this_property": ["Drawing of randomly displaced supercells: 1 s on 4 vCPUs (AMD EPYC).", "r²SCAN single point, 112 runs: from 10 s (36 atoms, 12 k-points) to 2.3 min (60 atoms, 16 k-points) on 16 vCPUs, summing to 76 min.", "r²SCAN single point, 10 runs (36 atoms, 9 k-points): 65 to 84 s each on 4 vCPUs (Intel Xeon), summing to 12 min.", "r²SCAN DFPT permittivity and Born charges with their ground state (12 atoms, 5×5×5 k-mesh, further k-points of its own for the field's response): 74 s on 16 vCPUs (Intel Xeon).", "phono3py and FourPhonon, phonon Boltzmann transport with three-phonon scattering and randomly sampled four-phonon processes, after a fit of force constants to given forces (12 atoms, 810 three-phonon q-points): 4.5 min on 16 vCPUs (AMD EPYC).", "Together these used 23 vCPU-hours."]}}